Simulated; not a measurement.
{"series": "Responses to fields and strains: Al0.75Sc0.25N with 3 X on cation sites and 1 cation vacancy, in a cell of 48 formula units, as a film at +2% strain", "what_changes": "the element X", "about": "These values are gathered from the members' own records, and the series may have further members that aren't given here. A pair of members is compared in the methods that have both. The methods disagree on it if two put it in opposite orders, each by more than any stated margin, and it's otherwise too close to tell if one is within that margin. Signs are counted likewise. A percentage is null where the mean size is within the margin. Agreement between methods doesn't show that they're right.", "quantities": [{"quantity": "the wurtzite phase's static permittivity along c", "methods_and_checks": ["DFT, for one domain at 0 K, from structures that the learned potential PET-MAD proposed. Each functional has its own relaxations. Against measurements, the static permittivity of stress-free cells in r²SCAN+rVV10 had errors of −35 to +15% (9 values) in AlN and its alloys."], "members": [{"member": "Hf", "r²SCAN+rVV10": 16.55, "r²SCAN": 16.48, "PBEsol": 19.53}, {"member": "Zr", "r²SCAN+rVV10": 16.71, "r²SCAN": 16.67, "PBEsol": 19.6}, {"member": "Si", "r²SCAN+rVV10": 13.52, "r²SCAN": 13.41, "PBEsol": 14.78, "LDA": 14.68}], "agreement": {"margin": 0.05, "all methods": {"on_each_member's_sign": {"agree": 3, "disagree": 0}, "on_each_pair's_order": {"agree": 3, "disagree": 0}}, "r²SCAN against r²SCAN+rVV10": {"on_each_member's_sign": {"agree": 3, "disagree": 0}, "on_each_pair's_order": {"agree": 3, "disagree": 0}, "mean_difference": -0.0733, "mean_absolute_difference_as_percent_of_the_mean_size": 0.5, "mean_absolute_difference_in_changes_between_members_as_percent_of_their_mean_size": 2.2}, "PBEsol against r²SCAN+rVV10": {"on_each_member's_sign": {"agree": 3, "disagree": 0}, "on_each_pair's_order": {"agree": 3, "disagree": 0}, "mean_difference": 2.38, "mean_absolute_difference_as_percent_of_the_mean_size": 15.2, "mean_absolute_difference_in_changes_between_members_as_percent_of_their_mean_size": 53.9}}}, {"quantity": "the wurtzite phase's e33, in C/m²", "methods_and_checks": ["DFT, for one domain at 0 K, from structures that the learned potential PET-MAD proposed. Each functional has its own relaxations. Against measurements, the constants e of stress-free cells in r²SCAN+rVV10 had errors of −13 to +24% (14 values) in AlN and its alloys."], "members": [{"member": "Hf", "r²SCAN+rVV10": 3.34, "r²SCAN": 3.2, "PBEsol": 4.13}, {"member": "Zr", "r²SCAN+rVV10": 3.28, "r²SCAN": 3.16, "PBEsol": 4.05}, {"member": "Si", "r²SCAN+rVV10": 2.85, "r²SCAN": 2.73, "PBEsol": 3.11, "LDA": 3.3}], "agreement": {"margin": 0.015, "all methods": {"on_each_member's_sign": {"agree": 3, "disagree": 0}, "on_each_pair's_order": {"agree": 3, "disagree": 0}}, "r²SCAN against r²SCAN+rVV10": {"on_each_member's_sign": {"agree": 3, "disagree": 0}, "on_each_pair's_order": {"agree": 3, "disagree": 0}, "mean_difference": -0.127, "mean_absolute_difference_as_percent_of_the_mean_size": 4.0, "mean_absolute_difference_in_changes_between_members_as_percent_of_their_mean_size": 4.1}, "PBEsol against r²SCAN+rVV10": {"on_each_member's_sign": {"agree": 3, "disagree": 0}, "on_each_pair's_order": {"agree": 3, "disagree": 0}, "mean_difference": 0.607, "mean_absolute_difference_as_percent_of_the_mean_size": 19.2, "mean_absolute_difference_in_changes_between_members_as_percent_of_their_mean_size": 108.2}}}, {"quantity": "the wurtzite phase's d33 with its plane clamped, in pm/V", "methods_and_checks": ["DFT, for one domain at 0 K, from structures that the learned potential PET-MAD proposed. Each functional has its own relaxations. Against measurements, the constants d of stress-free cells in r²SCAN+rVV10 had errors of −22 to +28% (9 values) in AlN and its alloys."], "members": [{"member": "Hf", "r²SCAN+rVV10": 19.24, "r²SCAN": 17.95, "PBEsol": 33.05}, {"member": "Zr", "r²SCAN+rVV10": 18.7, "r²SCAN": 17.53, "PBEsol": 31.74}, {"member": "Si", "r²SCAN+rVV10": 14.73, "r²SCAN": 13.8, "PBEsol": 18.96, "LDA": 20.02}], "agreement": {"margin": 0.05, "all methods": {"on_each_member's_sign": {"agree": 3, "disagree": 0}, "on_each_pair's_order": {"agree": 3, "disagree": 0}}, "r²SCAN against r²SCAN+rVV10": {"on_each_member's_sign": {"agree": 3, "disagree": 0}, "on_each_pair's_order": {"agree": 3, "disagree": 0}, "mean_difference": -1.13, "mean_absolute_difference_as_percent_of_the_mean_size": 6.4, "mean_absolute_difference_in_changes_between_members_as_percent_of_their_mean_size": 8.0}, "PBEsol against r²SCAN+rVV10": {"on_each_member's_sign": {"agree": 3, "disagree": 0}, "on_each_pair's_order": {"agree": 3, "disagree": 0}, "mean_difference": 10.4, "mean_absolute_difference_as_percent_of_the_mean_size": 59.0, "mean_absolute_difference_in_changes_between_members_as_percent_of_their_mean_size": 212.4}}}, {"quantity": "the wurtzite phase's thickness coupling kt², in %", "methods_and_checks": ["DFT, for one domain at 0 K, from structures that the learned potential PET-MAD proposed. Each functional has its own relaxations. Against measurements, the coupling of stress-free cells in r²SCAN+rVV10 had errors of −4 to +94% (7 values) in AlN and its alloys."], "members": [{"member": "Hf", "r²SCAN+rVV10": 30.5, "r²SCAN": 28.3, "PBEsol": 44.1}, {"member": "Zr", "r²SCAN+rVV10": 29.3, "r²SCAN": 27.3, "PBEsol": 42.6}, {"member": "Si", "r²SCAN+rVV10": 25.9, "r²SCAN": 24.1, "PBEsol": 31.0, "LDA": 33.7}], "agreement": {"margin": 0.15, "all methods": {"on_each_member's_sign": {"agree": 3, "disagree": 0}, "on_each_pair's_order": {"agree": 3, "disagree": 0}}, "r²SCAN against r²SCAN+rVV10": {"on_each_member's_sign": {"agree": 3, "disagree": 0}, "on_each_pair's_order": {"agree": 3, "disagree": 0}, "mean_difference": -2.0, "mean_absolute_difference_as_percent_of_the_mean_size": 7.0, "mean_absolute_difference_in_changes_between_members_as_percent_of_their_mean_size": 8.7}, "PBEsol against r²SCAN+rVV10": {"on_each_member's_sign": {"agree": 3, "disagree": 0}, "on_each_pair's_order": {"agree": 3, "disagree": 0}, "mean_difference": 10.7, "mean_absolute_difference_as_percent_of_the_mean_size": 37.3, "mean_absolute_difference_in_changes_between_members_as_percent_of_their_mean_size": 184.8}}}, {"quantity": "the wurtzite phase's C33, in GPa", "methods_and_checks": ["DFT, for one domain at 0 K, from structures that the learned potential PET-MAD proposed. Each functional has its own relaxations. Against measurements, the stiffness of stress-free cells in r²SCAN+rVV10 had errors of −16 to +14% (19 values) in AlN and its alloys."], "members": [{"member": "Hf", "r²SCAN+rVV10": 173.0, "r²SCAN": 178.0, "PBEsol": 125.0}, {"member": "Zr", "r²SCAN+rVV10": 176.0, "r²SCAN": 180.0, "PBEsol": 128.0}, {"member": "Si", "r²SCAN+rVV10": 193.0, "r²SCAN": 198.0, "PBEsol": 164.0, "LDA": 165.0}], "agreement": {"margin": 1.5, "all methods": {"on_each_member's_sign": {"agree": 3, "disagree": 0}, "on_each_pair's_order": {"agree": 3, "disagree": 0}}, "r²SCAN against r²SCAN+rVV10": {"on_each_member's_sign": {"agree": 3, "disagree": 0}, "on_each_pair's_order": {"agree": 3, "disagree": 0}, "mean_difference": 4.67, "mean_absolute_difference_as_percent_of_the_mean_size": 2.6, "mean_absolute_difference_in_changes_between_members_as_percent_of_their_mean_size": 5.0}, "PBEsol against r²SCAN+rVV10": {"on_each_member's_sign": {"agree": 3, "disagree": 0}, "on_each_pair's_order": {"agree": 3, "disagree": 0}, "mean_difference": -41.7, "mean_absolute_difference_as_percent_of_the_mean_size": 23.1, "mean_absolute_difference_in_changes_between_members_as_percent_of_their_mean_size": 95.0}}}]}